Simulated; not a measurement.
{"material": "amorphous Ta₇₄Si₁₈Ge₈ oxide", "nominal_atomic_percent": {"Ge": 2.37, "O": 70.33, "Si": 5.34, "Ta": 21.96}, "how_its_cells_were_made": "The learned potential PET-MAD-S 1.6 cooled 6 melts of about 100 atoms (starting temperature 4100 to 4500 K) at 90 to 98 K/ps, with its pressure corrected to DFT's, to 45% of their starting temperature, and then to 300 K in a few ps. VASP, in r²SCAN+rVV10 without spin, then relaxed each glass's atoms and volume at 0 K. Springs kept the hot anions from pairing. So fast a quench leaves more disorder than a real glass has, and the composition may really crystallise or unmix.", "cell": "Number 4 of 6. One cell's values scatter about the glass's.", "atoms_in_the_cell": {"Ge": 3, "O": 71, "Si": 5, "Ta": 22}, "structure": {"method": "A learned potential's quench, last relaxed in r²SCAN+rVV10 by our DFT code.", "cubic_cell_side_angstrom": 11.365, "positions_angstrom": {"Ge": [[2.79, 6.51, 5.58], [9.17, 7.11, 5.48], [0.79, 1.93, 9.96]], "O": [[3.85, 4.51, 2.82], [3.41, 6.11, 0.36], [5.96, 6.75, 11.07], [10.61, 6.44, 2.86], [9.8, 0.55, 6.52], [6.4, 8.81, 8.68], [6.37, 0.45, 10.76], [6.51, 9.04, 4.41], [2.63, 8.63, 10.45], [0.77, 8.6, 3.89], [5.82, 7.51, 2.36], [11.32, 9.7, 10.01], [7.36, 1.72, 6.28], [0.44, 0.09, 3.16], [6.75, 5.91, 8.52], [2.95, 10.07, 3.93], [2.11, 7.92, 6.35], [10.83, 3.11, 6.93], [4.65, 0.75, 1.27], [10.49, 7.28, 10.76], [6.85, 9.76, 1.76], [4.24, 6.92, 8.8], [6.97, 3.06, 10.73], [2.6, 1.5, 2.96], [10.25, 2.24, 2.94], [8.35, 7.03, 1.4], [4.78, 1.44, 6.19], [2.15, 2.99, 9.72], [10.92, 3.13, 10.28], [10.85, 7.1, 5.3], [0.07, 1.06, 8.62], [1.27, 3.73, 2.48], [7.16, 1.08, 1.99], [5.19, 0.02, 3.69], [3.6, 5.38, 6.55], [8.34, 8.38, 6.29], [4.31, 4.39, 9.16], [5.85, 3.81, 6.85], [2.19, 1.24, 7.29], [8.82, 4.14, 8.7], [3.98, 7.26, 4.48], [9.16, 1.83, 0.43], [1.43, 5.81, 4.78], [1.32, 0.57, 10.96], [8.62, 1.64, 9.0], [9.53, 8.79, 3.06], [0.85, 2.18, 5.11], [9.28, 4.75, 11.27], [2.73, 10.34, 1.22], [6.05, 5.35, 3.91], [8.22, 6.81, 4.0], [0.99, 5.19, 0.32], [8.14, 8.99, 10.96], [4.4, 1.87, 8.88], [6.04, 6.89, 6.29], [0.77, 10.79, 6.02], [6.39, 11.27, 8.01], [8.53, 11.35, 3.79], [4.29, 2.89, 11.32], [9.03, 7.49, 8.63], [6.05, 3.47, 1.91], [4.01, 10.73, 9.21], [0.51, 9.09, 1.12], [3.47, 10.29, 6.59], [5.66, 2.91, 4.37], [8.88, 5.65, 6.43], [1.69, 6.66, 2.58], [9.89, 10.83, 1.46], [8.91, 10.27, 8.59], [5.24, 9.07, 11.06], [11.27, 5.49, 8.73]], "Si": [[5.98, 2.49, 5.91], [0.49, 6.9, 3.9], [3.76, 3.01, 9.8], [5.37, 4.05, 3.25], [9.2, 7.22, 2.73]], "Ta": [[0.78, 2.11, 3.31], [2.36, 5.21, 1.75], [11.11, 9.8, 2.63], [5.11, 5.3, 7.75], [9.07, 0.99, 2.14], [5.9, 2.03, 0.65], [8.22, 0.53, 7.65], [5.76, 10.45, 9.7], [4.17, 7.38, 10.55], [9.57, 8.9, 9.77], [2.11, 9.63, 5.51], [10.07, 4.66, 7.54], [8.79, 3.06, 10.43], [1.52, 9.98, 11.11], [0.19, 1.21, 6.75], [10.89, 5.5, 10.63], [6.84, 10.59, 3.38], [7.29, 7.55, 7.73], [3.56, 11.35, 2.58], [3.87, 0.58, 7.56], [6.81, 8.02, 0.79], [5.83, 7.2, 4.26]]}}, "density": {"method": "The volume that VASP's r²SCAN+rVV10 gave after the learned potential's quench.", "known_error": "It was 4% from the measured density (root mean square) in 45 oxide glasses and dense films.", "g_per_cm3": 6.19}, "thermal_conductivity": {"method": "Calculated by the harmonic theory of Allen and Feldman, in r²SCAN+rVV10 without spin, by our plane-wave PAW DFT code. That relaxed the cell's atoms again at its volume, to 0.003 eV/Å, and found its force constants by perturbation theory, at 500 eV and Γ. They were interpolated to 4×4×4 wavevectors, with the long-ranged forces of the Born charges. A mode's diffusivity sums its couplings to the others by the heat flux, and we gave that sum's delta function a Gaussian's standard deviation of 1.1 meV, which is four spacings of the lower half of the modes. The modes have Bose–Einstein statistics, and the structure is frozen at every temperature. Anharmonicity, the long free paths of sound waves, any electrons' heat and a film's interfaces are left out.", "known_error": "It usually reads low, and it failed its check on films. For about 55 bulk oxide glasses at room temperature, it gave a median 0.8 of the measured value, and 0.65 to 1.1 for eight in ten. About a quarter of those were measured as diffusivities, which we multiplied by our own heat capacities. For 19 oxide and nitride films the median was 0.8 too, but that range was 0.5 to 1.6, and it predicted the changes between one laboratory's films no better than assuming none. In–Zn and In–Ga–Zn oxides read 0.45 to 0.75, and no oxide of Hf or Zr could be checked. Other temperatures are nearly unchecked, and the cold values can be much lower still, as Si₃N₄'s was at 100 K.", "cautions": ["Some of these results are doubtful; see the notes after them."], "at_300_k_w_per_m_k": 0.616, "along_x_y_and_z_at_300_k_w_per_m_k": [0.648, 0.583, 0.616], "by_temperature_w_per_m_k": {"100 K": 0.349, "150 K": 0.452, "200 K": 0.522, "250 K": 0.575, "300 K": 0.616, "400 K": 0.672, "500 K": 0.706, "600 K": 0.728}, "notes_on_the_results": {"cautions": ["In this cell, some interpolated modes away from Γ are imaginary, and are left out."]}}, "dielectric_response": {"method": "Perturbation theory in r²SCAN+rVV10 by our DFT code, on a shifted 2×2×2 mesh, with the ions' part from the harmonic modes at Γ. One soft mode can dominate that part in a cell.", "known_error": "These weren't themselves checked against measurements. In 356 oxide cells both constants were a median 2% above those of a method in VASP, whose static constant erred by about 25% against measured oxides. That one was 1.6 to 1.8 times too high for five of nine films with much La or Zr, and only 0.4 to 0.6 of the four highest measured constants, those of Nb₂O₅, SrTa₂O₆, LaLuO₃ and a bismuth borate.", "electronic_dielectric_constant": 3.67, "static_dielectric_constant": 13.2, "mean_born_charges_e": {"Ge": 3.7, "O": -2.27, "Si": 4.03, "Ta": 5.9}}, "run_times": ["r²SCAN+rVV10 relaxation, perturbation theory with a field and Allen–Feldman sums in our DFT code (101 atoms): 574 s on 16 vCPUs (AMD EPYC)."]}